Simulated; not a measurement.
{"formula": "C10H20CaN2O8S2", "space_group": "P-1", "property": "surface energy and band edges", "of": {"face": "(1 1 2)", "termination": "O, with H at 0.18 Å beneath it as cut"}, "method": {"name": "r²SCAN+rVV10 on a slab, with HSE06 for the band edges that are marked so", "program": "dft", "known_error": "In our tests on ten faces, ionisation energies were on average 0.4 eV off in HSE06 and 0.8 in r²SCAN, and up to 1.1 and 1.7 too low (MgO), and seven faces' affinities 0.3 and 0.4 eV off on average, and up to 0.9 and 1.2; the surface energy is untested."}, "notes": ["The band edges are the crystal's own, and leave out the face's states in the gap.", "Layers, chains or molecules can stay where the learned potential left them, with forces under the limit, so the outer atoms' moves are unsure.", "The cut breaks 1.9 Ca–O (2.27 Å) bonds per nm², for the two new faces together.", "The slab is bare and stoichiometric. A learned potential (PET-OMat) chose its cut and starting positions, from which r²SCAN+rVV10 relaxed it, with its middle held. A reconstruction may have been missed.", "The remaining notes are on the crystal's structure and ground state.", "The gap in r²SCAN+rVV10 is typically 20 to 30% too narrow, by our tests."], "caution": "Some of these results are doubtful; see the notes after them.", "structure": {"cell": {"a": 5.472, "b": 7.818, "c": 9.572, "alpha": 72.01, "beta": 84.53, "gamma": 91.06}, "sites": [["Ca", "1a", 0, 0, 0], ["C", "2i", 0.058, 0.5716, 0.1871], ["C", "2i", 0.2073, 0.598, 0.5902], ["C", "2i", 0.2098, 0.7804, 0.4721], ["C", "2i", 0.2825, 0.5694, 0.0859], ["C", "2i", 0.4556, 0.82, 0.3773], ["O", "2i", 0.0767, 0.2974, 0.8369], ["O", "2i", 0.2623, 0.9321, 0.8172], ["O", "2i", 0.3211, 0.0241, 0.1279], ["O", "2i", 0.3928, 0.1645, 0.3152], ["N", "2i", 0.0099, 0.4254, 0.3046], ["H", "2i", 0.0593, 0.7848, 0.4036], ["H", "2i", 0.1196, 0.3196, 0.3125], ["H", "2i", 0.1824, 0.8841, 0.5262], ["H", "2i", 0.2086, 0.4888, 0.5409], ["H", "2i", 0.2309, 0.5944, 0.9742], ["H", "2i", 0.3715, 0.5898, 0.6484], ["H", "2i", 0.371, 0.4422, 0.1211], ["H", "2i", 0.4122, 0.6797, 0.0812], ["H", "2i", 0.3961, 0.1782, 0.5545], ["H", "2i", 0.4954, 0.7239, 0.3171], ["S", "2i", 0.4772, 0.0355, 0.2413]], "relaxed_in": "r²SCAN+rVV10", "starting_structure": "a measured one from the Crystallography Open Database", "slab": {"atoms": 215, "thickness_A": 18.1, "surface_cell": {"a": 9.63, "b": 11.18, "gamma": 97.0}}}, "values": {"surface_energy_J_per_m2": 0.23, "ionisation_energy_eV": 7.06, "electron_affinity_eV": 1.47, "ionisation_energy_hse06_eV": 7.74, "electron_affinity_hse06_eV": 1.01, "gap_at_face_eV": 5.23, "filled_surface_states_above_valence_top_eV": 0.36, "tensile_surface_stress_averaged_over_directions_N_per_m": 0.1, "outer_atoms_move_out_from_slab_middle_A": {"O": 0.19}}, "ground_state": {"method": "r²SCAN+rVV10", "program": "dft", "energy_above_hull_meV_per_atom": 114, "magnetic_order": "none"}, "notes_on_the_results": {"notes": ["The surface stress isn't converged with thickness: a thinner slab gives 0.5 N/m.", "The remaining notes are on the crystal's structure and ground state.", "Its volume ends 5% smaller than in the measured structure from which it began. The calculation leaves out thermal and zero-point expansion."]}, "run_times": {"this_property": ["The learned potential PET-OMat, first guess at the structure, which DFT may not use (43 atoms): 18 s on 4 vCPUs (AMD EPYC).", "The learned potential PET-OMat, screening and relaxations of candidate slabs, 5 runs: from 7 s (at most 128 atoms) to 11 min (at most 200 atoms, 10 faces) on 16 vCPUs, summing to 26 min.", "r²SCAN+rVV10 relaxation in a fixed cell, 6 runs (cell with vacuum): from 65 s (86 atoms, 6 k-points, 12 steps) to 4.5 min (129 atoms, 4 k-points, 21 steps) on 16 vCPUs, summing to 14 min.", "r²SCAN+rVV10 single point, 12 runs: from 11 s (43 atoms, 32 k-points) to 98 s (215 atoms, 6 k-points, cell with vacuum) on 16 vCPUs (Intel Xeon), summing to 7.5 min.", "r²SCAN+rVV10 single point with band energies, 5 runs: from 7 s (43 atoms, 24 k-points, bands at 1 k-point) to 7.4 min (215 atoms, 6 k-points, bands at 14 k-points, cell with vacuum) on 16 vCPUs, summing to 9.6 min.", "HSE06 single point with band energies (43 atoms, 18 k-points, bands at 6 k-points): 44 s on 16 vCPUs (AMD EPYC).", "HSE06 single point, 3 runs (cell with vacuum): from 2.9 min to 4.3 min (both of those: 129 atoms, 4 k-points) on 16 vCPUs (Intel Xeon), summing to 10 min.", "Together these used 18 vCPU-hours.", "These runs were for 3 cuts of its faces together."]}}